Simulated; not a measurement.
{"formula": "ZnRhSnS4", "space_group": "Imma", "property": "orbital make-up of the electronic states", "method": {"name": "r²SCAN, with Löwdin's projections of the states", "program": "our DFT code", "known_error": "In our tests on 61 crystals, our DFT code and VASP agreed within 0.05 eV on a centre and 1 point on a share nine times in ten, but another choice of orbitals often changes a share by 10 to 60% of itself, and typically moves a centre by 0.1 eV, or by 0.3 for an early metal's d and 0.7 for a metal's p."}, "notes": ["Our DFT code projects the states on free atoms' orbitals, made orthogonal by Löwdin's method, and our own script averages over energy, so counts and shares are approximate.", "A shell's centre is the mean energy of the middle 80% of its filled states, over all its element's atoms, and its marks are the means around their 10% and 90% points. Its count includes its share of the bonds, so a formally empty shell has one too.", "In our tests against measurement (in arXiv:1505.05245 and arXiv:2007.11150), r²SCAN put the d states of Zn and Cd 1.6 to 3.2 eV too high.", "Energies are from the Fermi level, and states are counted down to −12 eV, or −17 for Zn 3d, Sn 5s, Sn 5p and S 3p. A shell may have gaps between its marks, so its centre is a mean and needn't be a level. Weight in a distant band can pull a mark far out, and the centre too.", "Densities of states are of both spins, and are converged to about 5%, except beside narrow peaks and in dips. Those at the Fermi level are averaged over about 0.1 eV, so beside a steep edge they take in its tail.", "The rest of the states lies in shells that aren't named, such as most elements' outer s, or in no orbital, as between the atoms. Most metals' empty p shells aren't projected on, so their neighbours' counts and shares take in part of that weight.", "These states are calculated without spin–orbit coupling, which would split Sn 5p.", "The remaining notes are on the crystal's structure and ground state.", "The magnetic orders were compared without spin–orbit coupling, which is strong on Rh, and can change which is lowest."], "caution": "The crystal's structure or ground state is in some doubt; see the notes after the results.", "values": {"filled_shells": {"Zn 3d": {"electrons_per_atom": 10.0, "centre_eV": -8.14, "lower_mark_eV": -8.4, "upper_mark_eV": -7.4}, "Rh 4d": {"electrons_per_atom": 7.9, "centre_eV": -3.3, "lower_mark_eV": -6.0, "upper_mark_eV": -1.6}, "Sn 5s": {"electrons_per_atom": 1.3, "centre_eV": -8.86, "lower_mark_eV": -15.4, "upper_mark_eV": -2.8}, "Sn 5p": {"electrons_per_atom": 1.9, "centre_eV": null, "lower_mark_eV": null, "upper_mark_eV": -3.3}, "S 3p": {"electrons_per_atom": 4.7, "centre_eV": -4.68, "lower_mark_eV": -7.5, "upper_mark_eV": -2.4}}, "states_at_the_fermi_level_per_eV_per_atom": 0.28, "mean_states_per_eV_per_atom_in_ranges_from_the_fermi_level": {"−1.5 to 0 eV": 0.095, "−0.3 to 0 eV": 0.36, "0 to 0.3 eV": 0.3, "0 to 1.5 eV": 0.48}, "shares_at_the_fermi_level_percent": {"S 3p": 36, "Rh 4d": 35, "Sn 5s": 8, "Sn 5p": 2, "the rest": 18}, "states_at_the_fermi_level_per_eV_per_atom_of_its_element": {"Zn 3d": 0.005, "Rh 4d": 0.69, "Sn 5s": 0.17, "Sn 5p": 0.041, "S 3p": 0.18}}, "structure": {"cell": {"a": 7.377, "b": 7.392, "c": 10.052}, "sites": [["Zn", "4e", 0, 0.25, 0.6349], ["Rh", "4c", 0.25, 0.25, 0.25], ["Sn", "4a", 0, 0, 0], ["S", "8h", 0, 0.0309, 0.2524], ["S", "8i", 0.2463, 0.25, 0.0136]], "relaxed_in": "r²SCAN", "starting_structure": "a calculated one from the Alexandria database"}, "ground_state": {"method": "r²SCAN", "program": "our DFT code", "energy_above_hull_meV_per_atom": 89, "magnetic_order": "antiferromagnetic"}, "notes_on_the_results": {"notes": ["Part of Sn 5p lies far down, among the s bands, which pull its lower mark down to −14.9 eV, and can pull its centre too, which comes out at −8.00 eV, so neither is given as a value.", "Within 1.5 eV of the Fermi level the density of states, per eV and atom and averaged over about 0.1 eV, is highest (0.77) at +0.75 eV. It stays above half of that from +0.28 to +1.28 eV. Unaveraged, it is under 0.002, as in a gap or a very light band, from about −1.57 to −0.57 eV.", "The remaining notes are on the crystal's structure and ground state.", "Only some starts reach its moments, and DFT often gives such a metal moments that the real one lacks, so this one's may not be real."]}, "run_times": {"this_property": ["Our DFT code, r²SCAN single point with density of states (28 atoms, 108 k-points, 726-point k-mesh for the density of states, spin-polarised): 4.3 min on 16 vCPUs (AMD EPYC)."]}}